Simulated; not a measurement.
{"subject": "InAs with Si on 6.25% of the As sites (1.1×10²¹ cm⁻³)", "series": ["Dopants on 6.25% of the As sites of InAs (1.1×10²¹ cm⁻³)", "Si on As in InAs"], "host": {"name": "InAs", "space_group": "F-43m", "conventional_vectors_ang": {"a": [6.082, 0.0, 0.0], "b": [0.0, 6.082, 0.0], "c": [0.0, 0.0, 6.082]}, "about": "Its lattice was relaxed beforehand in our DFT code, with r²SCAN+rVV10.", "conduction_edge_at": "Γ", "valence_edge_at": "Γ"}, "cell": {"about": "One neutral dopant in a periodic cell with the undoped lattice, so the dopants form an ordered array, all of them substitutional, with no pairs, clusters or compensating defects. It doesn't show whether so much can be dissolved, or how much of it would be active in a real sample. In particular, one neutral dopant can't form a negative DX centre by taking another's electron.", "formula": "In16As15Si", "nearest_dopants_apart_ang": 10.5, "vectors_ang": [[-6.082, 6.082, 6.082], [6.082, -6.082, 6.082], [6.082, 6.082, -6.082]]}, "structure": {"method": "r²SCAN in VASP 6.6.1 (our patched build), on a k-mesh of 3×3×3, through Γ, with our own optimiser. PBEsol first relaxed 6 starts with no symmetry in a cell of 64 atoms: the dopant on its site, with its neighbours moved out or in, with a bond broken in either of two ways, and shaken. r²SCAN then relaxed the lowest few there, each with the symmetry that it nearly had, and the best once more with no symmetry and a bond stretched. The lowest, and up to three others that might be lower at this concentration, were then relaxed in this cell. A form with less symmetry is taken only if it's lower by about 0.03 eV. In r²SCAN, a dopant whose valence differs from the replaced atom's began with a moment, and unless one is given lost it, or was lower without it. A hybrid's own relaxation, which wasn't run, might trap a carrier that this leaves free.", "site": "As site, beside 4 In", "point_group": "-43m", "keeps_the_site's_symmetry": true, "dopant's_move_ang": 0.0, "bonds_ang": ["In 2.562", "In 2.562", "In 2.562", "In 2.562"], "the_replaced_atom's_bonds_ang": ["In 2.634", "In 2.634", "In 2.634", "In 2.634"], "atoms_near_the_dopant_ang": ["Si 0.000 0.000 0.000", "In -1.479 1.479 1.479", "In -1.479 -1.479 -1.479", "In 1.479 -1.479 1.479", "In 1.479 1.479 -1.479"]}, "lattice_strain": {"method": "r²SCAN in VASP 6.6.1 (our patched build): the doped cell's stress, less the undoped cell's and corrected for the plane waves' cutoff and the forces left on its atoms, over the host's stiffness. This is the strain that would free the cell, to first order, averaged over the dopant's orientations. It includes the free carriers' own effect. The bands below are at the undoped lattice, and the gap's further change is the undoped host's under this strain, in r²SCAN.", "known_error": "Against measured lattices, for 17 dopants in Si, Ge, diamond, GaAs, GaSb and two oxides, the median error in the strain over the dopants' density was 0.25 Å³, or 9%, with every sign right, which passed our check. In those oxides, Nb's in SrTiO₃ was 1% too large, and Sn's in In₂O₃ 37% too small. It has no layered host.", "mean_linear_strain_percent": -0.065, "linear_strain_over_the_dopants'_density_ang3": -0.58, "gap's_further_change_eV": 0.011}, "bands": {"method": "Each method is a self-consistent run in VASP 6.6.1 (our patched build) on the structure above, with a Gaussian smearing of 0.08 eV and no spin–orbit coupling. Our own script unfolds its orbitals by projecting them on the host's Bloch states. A doped cell's band edge is where most of the weight of the host's edge state has gone, so the dopant's own states may lie in the gap beyond it. Where the dopant splits degenerate states, an edge or valley is the mean of those that fold onto one k-point of the cell. Changes are from the same cell with no dopant, and an edge's own shift is against the mean potential at the cores of the host's atoms beyond the dopant's neighbours. A share on an atom is that of the weight within all the atoms' spheres. Carriers count as free where over half of their orbital (or 35%, if that gives a whole number of them) lies on the host's few states nearest the edge, or nearly all on its nearest dozen, and the edge itself holds some. Two filled orbitals that share one such state evenly count as one. The plane waves reach 330 eV, with the PAW files As_GW, In_d_GW and Si_GW. The undoped host's Fermi surface for that many carriers comes from fine k-meshes of its primitive cell, in the same method, at 0 K, and gives the rigid bands' values. The unfolded band's shift and slope at 4 pairs of k-points then give the values with the dopant, and those with the same carriers in a uniform background in its place. Those points lie away from the array's Bragg planes, on HSE06's surface for the nearest of 0.5, 1, 2 or 3 carriers in the cell. An ordered array also slows an orbital just by mixing in the host's states that it folds nearby, as a random alloy wouldn't. So the slope is divided by that which the same mixture of up to 14 of the nearest would have in the rigid bands. The Fermi level and the edges keep the array's repulsion between those states, except among nearly level ones, whose mean is taken. The optical mass is ne²/ε₀ωp², with ωp unscreened, so a measured plasma edge lies lower by about √ε∞. It has no enhancement by phonons. None of these functionals has the carriers' dynamical screening, which narrows a real doped crystal's gap, and only the hybrid has part of their exchange. The absorption edge is the lowest vertical transition that the carriers don't block, whether or not it's allowed, with no excitons or band tails. The band that holds no carriers is taken to shift as its edge does. The array folds host states near the valence edge onto each other, and the dopant's self-consistent potential mixes them. The scattering potential is the root-mean-square matrix element between those that first become nearly level, about 0.26 eV from the edge and 0.73 Å⁻¹ apart, times the cell's volume. Where a second band is nearly level at the same wavevector, the mean includes the element with it too, which may be zero by symmetry. In the Born approximation the rate of scattering between them goes as its square. It isn't a mobility, and says nothing of scattering between other states. It's left out where the dopant mixes them strongly with further levels.", "known_error": "The masses missed our check against measured plasma energies: for 10 pairs of host and dopant, HSE06's median error was 32%, and the meta-GGAs' 19 to 34%. In HSE06, Mo in In₂O₃ got no mass, and counts as a miss. P in Ge was within 1%, Sn in In₂O₃ about 10% too light, C in GaAs 45% too heavy, and Nb in SrTiO₃ 65% too light. Two labs' masses for Al in ZnO themselves differ by a factor of 1.8. The rise of the absorption edge, or of the Fermi level over the valence edge, missed our check: for 10 donors in oxides and GaN, HSE06's was always above the measured one, by a median of 0.24 eV, or 82%, and the meta-GGAs' by 0.23 to 0.29 eV. It had the right order in 39 of the 41 pairs of one lab's samples that differ by over 0.05 eV. The gap's narrowing by carriers missed our check: for Si in β-Ga₂O₃ and Zn in GaAs, HSE06 gave only about 12% of that inferred from measurements, and the meta-GGAs about 5%. In our tests on F in ZnO and Al in Si, a cutoff of 620 eV with finer grids moved the meta-GGAs' change of gap, Fermi level and mass by at most 1%. For Al in 54 atoms of Si, a finer k-mesh moved HSE06's by 3%, 1% and under 1%. The array's shape matters. For 147 dopants in two shapes of cell, scaled to one concentration, r²SCAN's change of gap differed by a median of 0.012 eV (28% of it), and for one in ten by over 0.04 eV, or more than its own size. Between two shapes of cell, for 120 donors and acceptors in r²SCAN, the dopant's effect on the Fermi level differed by a median of 0.006 eV (2% of its depth), and for one in ten by over 0.04 eV (9%). Its effect on the mass differed by under 4% of the mass for nine in ten. ", "HSE06, a screened hybrid": {"k_mesh": "2×2×2, shifted off Γ", "spin": "It was run without spin.", "outcome": "Each dopant gives 1 free hole to the host's valence band, or 1.1×10²¹ cm⁻³.", "undoped_gap_eV": 0.377, "gap_change_eV": 0.009, "conduction_edge": {"shift_eV": 0.18, "weight_kept_percent": 98, "on_the_dopant_percent": 2.7}, "valence_edge": {"shift_eV": 0.171, "weight_kept_percent": 95, "on_the_dopant_percent": 6.3}, "free_holes": {"with_the_dopant": {"fermi_level_below_the_valence_edge_eV": 0.273, "fermi_level_below_the_conduction_edge_eV": 0.659, "absorption_edge's_rise_eV": 0.547, "optical_mass_in_electron_masses": 0.453, "unscreened_plasma_energy_eV": 1.84}, "undoped_in_a_uniform_background": {"gap_change_eV": -0.011, "fermi_level_below_the_valence_edge_eV": 0.299, "absorption_edge's_rise_eV": 0.553, "optical_mass_in_electron_masses": 0.472, "unscreened_plasma_energy_eV": 1.8}, "undoped_with_rigid_bands": {"fermi_level_below_the_valence_edge_eV": 0.295, "absorption_edge's_rise_eV": 0.56, "optical_mass_in_electron_masses": 0.471, "unscreened_plasma_energy_eV": 1.8, "states_at_the_fermi_level_per_eV_cm3": 6e+21}}, "band_at_the_fermi_surface": {"slope_over_the_undoped_band's": 1.04, "at_each_pair_of_k_points": [1.03, 1.05, 1.04, 1.04], "with_only_the_seven_nearest_put_down_to_the_array": 1.03, "with_the_array's_own_slowing": 0.96, "weight_kept_percent": 82, "on_the_dopant_percent": 8.2, "mostly_in_its_shell": "p", "on_the_replaced_atom_when_undoped_percent": 4.5}, "scattering_potential_for_holes_eV_ang3": 100.0}, "r²SCAN, a meta-GGA": {"k_mesh": "6×6×6, shifted off Γ", "spin": "It was run without spin.", "outcome": "Each dopant gives 1 free hole to the host's valence band, or 1.1×10²¹ cm⁻³.", "gap_change_eV": 0.035, "conduction_edge": {"shift_eV": 0.192, "weight_kept_percent": 98, "on_the_dopant_percent": 2.5}, "valence_edge": {"shift_eV": 0.157, "weight_kept_percent": 95, "on_the_dopant_percent": 6.4}, "free_holes": {"with_the_dopant": {"fermi_level_below_the_valence_edge_eV": 0.257, "fermi_level_below_the_conduction_edge_eV": 0.421, "absorption_edge's_rise_eV": 0.554, "optical_mass_in_electron_masses": 0.477, "unscreened_plasma_energy_eV": 1.79}, "undoped_in_a_uniform_background": {"gap_change_eV": 0.021, "fermi_level_below_the_valence_edge_eV": 0.28, "absorption_edge's_rise_eV": 0.563, "optical_mass_in_electron_masses": 0.497, "unscreened_plasma_energy_eV": 1.76}, "undoped_with_rigid_bands": {"fermi_level_below_the_valence_edge_eV": 0.282, "absorption_edge's_rise_eV": 0.545, "optical_mass_in_electron_masses": 0.492, "unscreened_plasma_energy_eV": 1.77, "states_at_the_fermi_level_per_eV_cm3": 6.3e+21}, "rigid_bands'_change_with_spin_orbit_coupling": {"fermi_level's_depth_eV": 0.102, "optical_mass_percent": 21}}, "band_at_the_fermi_surface": {"slope_over_the_undoped_band's": 1.03, "at_each_pair_of_k_points": [1.02, 1.04, 1.03, 1.03], "with_only_the_seven_nearest_put_down_to_the_array": 1.02, "with_the_array's_own_slowing": 0.95, "weight_kept_percent": 80, "on_the_dopant_percent": 8.3, "mostly_in_its_shell": "p", "on_the_replaced_atom_when_undoped_percent": 4.6}, "scattering_potential_for_holes_eV_ang3": 98.0}, "TASK, a meta-GGA made for band gaps": {"k_mesh": "6×6×6, shifted off Γ", "spin": "It was run without spin.", "outcome": "Each dopant gives 1 free hole to the host's valence band, or 1.1×10²¹ cm⁻³.", "gap_change_eV": 0.036, "conduction_edge": {"shift_eV": 0.208, "weight_kept_percent": 97, "on_the_dopant_percent": 2.6}, "valence_edge": {"shift_eV": 0.173, "weight_kept_percent": 95, "on_the_dopant_percent": 6.4}, "free_holes": {"with_the_dopant": {"fermi_level_below_the_valence_edge_eV": 0.265, "fermi_level_below_the_conduction_edge_eV": 0.954, "absorption_edge's_rise_eV": 0.551, "optical_mass_in_electron_masses": 0.462, "unscreened_plasma_energy_eV": 1.82}, "undoped_in_a_uniform_background": {"gap_change_eV": 0.024, "fermi_level_below_the_valence_edge_eV": 0.29, "absorption_edge's_rise_eV": 0.563, "optical_mass_in_electron_masses": 0.483, "unscreened_plasma_energy_eV": 1.78}, "undoped_with_rigid_bands": {"fermi_level_below_the_valence_edge_eV": 0.292, "absorption_edge's_rise_eV": 0.542, "optical_mass_in_electron_masses": 0.478, "unscreened_plasma_energy_eV": 1.79, "states_at_the_fermi_level_per_eV_cm3": 6.1e+21}}, "band_at_the_fermi_surface": {"slope_over_the_undoped_band's": 1.03, "at_each_pair_of_k_points": [1.02, 1.04, 1.03, 1.03], "with_only_the_seven_nearest_put_down_to_the_array": 1.03, "with_the_array's_own_slowing": 0.95, "weight_kept_percent": 80, "on_the_dopant_percent": 8.5, "mostly_in_its_shell": "p", "on_the_replaced_atom_when_undoped_percent": 4.6}, "scattering_potential_for_holes_eV_ang3": 110.0}, "LAK, a meta-GGA made for gaps and bonding": {"k_mesh": "6×6×6, shifted off Γ", "spin": "It was run without spin.", "outcome": "Each dopant gives 1 free hole to the host's valence band, or 1.1×10²¹ cm⁻³.", "gap_change_eV": 0.021, "conduction_edge": {"shift_eV": 0.186, "weight_kept_percent": 98, "on_the_dopant_percent": 2.4}, "valence_edge": {"shift_eV": 0.165, "weight_kept_percent": 94, "on_the_dopant_percent": 6.7}, "free_holes": {"with_the_dopant": {"fermi_level_below_the_valence_edge_eV": 0.246, "fermi_level_below_the_conduction_edge_eV": 0.855, "absorption_edge's_rise_eV": 0.505, "optical_mass_in_electron_masses": 0.496, "unscreened_plasma_energy_eV": 1.76}, "undoped_in_a_uniform_background": {"gap_change_eV": 0.009, "fermi_level_below_the_valence_edge_eV": 0.271, "absorption_edge's_rise_eV": 0.519, "optical_mass_in_electron_masses": 0.514, "unscreened_plasma_energy_eV": 1.73}, "undoped_with_rigid_bands": {"fermi_level_below_the_valence_edge_eV": 0.273, "absorption_edge's_rise_eV": 0.511, "optical_mass_in_electron_masses": 0.509, "unscreened_plasma_energy_eV": 1.73, "states_at_the_fermi_level_per_eV_cm3": 6.5e+21}}, "band_at_the_fermi_surface": {"slope_over_the_undoped_band's": 1.03, "at_each_pair_of_k_points": [1.02, 1.04, 1.03, 1.03], "with_only_the_seven_nearest_put_down_to_the_array": 1.02, "with_the_array's_own_slowing": 0.94, "weight_kept_percent": 79, "on_the_dopant_percent": 8.9, "mostly_in_its_shell": "p", "on_the_replaced_atom_when_undoped_percent": 4.5}, "scattering_potential_for_holes_eV_ang3": 100.0}}, "run_times": ["PBEsol relaxation of a doped cell in VASP, 6 runs (64 atoms): 177 to 546 s each on 8 vCPUs (AMD EPYC, Intel Xeon).", "r²SCAN relaxation of a doped cell in VASP, 2 runs (64 atoms): 839 to 6,064 s each on 32 vCPUs (AMD EPYC).", "r²SCAN relaxation of a doped cell in VASP (32 atoms): 422 s on 8 vCPUs (AMD EPYC).", "r²SCAN bands of the doped cell in VASP (32 atoms): 839 s on 16 vCPUs (AMD EPYC).", "r²SCAN stress of the doped cell in VASP (32 atoms): 951 s on 16 vCPUs (AMD EPYC).", "r²SCAN stress of the undoped cell in VASP (32 atoms): 982 s on 16 vCPUs (AMD EPYC).", "r²SCAN bands of the undoped cell in VASP (32 atoms): 598 s on 16 vCPUs (AMD EPYC).", "r²SCAN bands of the undoped cell with carriers in a uniform background in VASP (32 atoms): 562 s on 16 vCPUs (AMD EPYC).", "TASK bands of the doped cell in VASP (32 atoms): 807 s on 16 vCPUs (AMD EPYC).", "TASK bands of the undoped cell in VASP (32 atoms): 572 s on 16 vCPUs (AMD EPYC).", "TASK bands of the undoped cell with carriers in a uniform background in VASP (32 atoms): 587 s on 16 vCPUs (AMD EPYC).", "LAK bands of the doped cell in VASP (32 atoms): 802 s on 16 vCPUs (AMD EPYC).", "LAK bands of the undoped cell in VASP (32 atoms): 793 s on 16 vCPUs (AMD EPYC).", "LAK bands of the undoped cell with carriers in a uniform background in VASP (32 atoms): 782 s on 16 vCPUs (AMD EPYC).", "HSE06 bands of the doped cell in VASP (32 atoms): 2,039 s on 32 vCPUs (AMD EPYC).", "HSE06 bands of the undoped cell in VASP (32 atoms): 1,558 s on 32 vCPUs (AMD EPYC).", "HSE06 bands of the undoped cell with carriers in a uniform background in VASP (32 atoms): 1,735 s on 32 vCPUs (AMD EPYC)."]}